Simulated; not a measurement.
{"formula": "TeO2", "space_group": "C2/c", "property": "band gap under pressure", "method": {"name": "r²SCAN+rVV10, from cells of slightly less and more volume with the shape and atoms relaxed, at 0 K", "program": "dft", "known_error": "In our tests of r²SCAN on nine mostly stiff crystals without moments, the gap's dE/d ln V was on average 1.0 eV from the measured one and its dE/dP 7 meV per GPa, though a soft crystal's error per GPa can be many times that."}, "notes": ["Its molecules, chains or layers are only weakly bound to one another, so the modulus, and any slope per GPa, is rough.", "The slopes leave out spin–orbit coupling, which can change them.", "The remaining notes are on the crystal's structure and ground state.", "The gap in r²SCAN+rVV10 is typically 20 to 30% too narrow, by our tests."], "caution": "Some of these results are doubtful; see the notes after them.", "values": {"gap_slope_with_pressure_meV_per_GPa": 20.2, "gap_slope_with_log_volume_eV": -0.59, "least_direct_gap_slope_with_log_volume_eV": null, "hydrostatic_bulk_modulus_GPa": 29.2}, "measured": ["Measured on TeO2 (paratellurite, P41212): bulk modulus 43.7 GPa (298 K, adiabatic).", "Measured on TeO2 (tetragonal, P41212): bulk modulus 44.4 GPa.", "Measured on TeO2 (P43212): bulk modulus 45.3 GPa (single crystal, 303 K, resonant ultrasound spectroscopy)."], "structure": {"cell": {"a": 7.236, "b": 4.925, "c": 5.256, "beta": 101}, "sites": [["Te", "4e", 0, 0.1785, 0.25], ["O", "8f", 0.1559, 0.0791, 0.6155]], "relaxed_in": "r²SCAN+rVV10", "starting_structure": "a calculated one from the Alexandria database"}, "ground_state": {"method": "r²SCAN+rVV10", "program": "dft", "energy_above_hull_meV_per_atom": 11, "band_gap_eV": 3.02, "band_gap_with_spin_orbit_eV": 2.97, "magnetic_order": "none"}, "notes_on_the_results": {"notes": ["With 2% less and more volume (steps of 0.02 in ln V), and the shape and atoms relaxed, the pressure changes by +0.63 and −0.54 GPa, which is a bulk modulus of 29.2 GPa. Each 1% of volume changes a by 0.11%, b by 0.80% and c by 0.07%, and the angles too.", "The r²SCAN+rVV10 gap changes by +14 meV when squeezed and by −9 meV when stretched, so dE/d ln V is −0.59 eV and dE/dP is 20.2 meV per GPa.", "The least direct gap changes by −59 meV when squeezed and by +5 meV when stretched. Those make no single slope. The squeezed side alone gives a dE/d ln V of 2.93 eV and the stretched side 0.27, and neither counts as a result.", "A slope of under 1 eV in the volume is within the method's error, so even its sign is unsure.", "The remaining notes are on the crystal's structure and ground state.", "The crystal lies 11 meV per atom above another structure of this formula, a measured one (COD 1530871) in space group P4_32_12, whose strongest bonds, judged by their lengths, form a three-dimensional network."]}, "run_times": {"this_property": ["r²SCAN+rVV10 relaxation in a fixed cell, 7 runs (6 atoms, 400 k-points): from 6 s (1 step) to 11 s (5 steps) on 16 vCPUs (AMD EPYC), summing to 57 s.", "r²SCAN+rVV10 single point with band energies, 3 runs (6 atoms, bands at 80 k-points): from 6 s (128 k-points) to 7 s (100 k-points) on 4 vCPUs (AMD EPYC), summing to 20 s.", "Together these used 17 vCPU-minutes."]}}